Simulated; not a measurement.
{"formula": "SrCaPCl", "space_group": "P3m1", "property": "Bader charges", "method": {"name": "r²SCAN+rVV10, with Bader's analysis of the density", "program": "our DFT code", "known_error": "In our tests on over 100 crystals, our DFT code's and VASP's mean charges of an element differed by 0.01 e in the median, and by about 0.3 e at most, in perchlorates, where our DFT code's match a calculation with all the electrons."}, "notes": ["A Bader charge is not an oxidation state: in a salt it's usually smaller, and in an alloy it also counts how the atoms share the space.", "Our own script averages the atoms' charges, and gives any maximum of the density on a bond between two like atoms of a non-metal or metalloid to those atoms.", "The remaining notes are on the crystal's structure and ground state.", "The gap in r²SCAN+rVV10 is typically 20 to 30% too narrow, by our tests."], "structure": {"cell": {"a": 4.386, "c": 7.389}, "sites": [["Sr", "1a", 0, 0, 0], ["Ca", "1b", "1/3", "2/3", 0.3949], ["P", "1c", "2/3", "1/3", 0.229], ["Cl", "1b", "1/3", "2/3", 0.7675]], "relaxed_in": "r²SCAN+rVV10", "starting_structure": "a calculated one from the Alexandria database"}, "values": {"mean_charges_e": {"Sr": 1.5, "Ca": 1.45, "P": -2.08, "Cl": -0.87}, "mean_basin_volumes_Å3": {"Sr": 19.9, "Ca": 16.3, "P": 46.4, "Cl": 40.1}}, "ground_state": {"method": "r²SCAN+rVV10", "program": "our DFT code", "energy_above_hull_meV_per_atom": 49, "magnetic_order": "none"}, "run_times": {"this_property": ["Our DFT code, r²SCAN+rVV10 single point with Bader charges (4 atoms, 375 k-points): 14 s on 4 vCPUs (Intel Xeon)."]}}